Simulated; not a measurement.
{"property": "capture of carriers at a defect's level", "host": "bixbyite In₂O₃", "formula": "In2O3", "space_group": "Ia-3", "defect": "Mn on a site of In", "symbol": "Mn_In", "level": "(+1/0)", "lies_on": "site 1 of In's 2 kinds (6 O at a mean 2.18 Å in the crystal)", "method": "Every value is calculated by DFT, and not measured, in our plane-wave PAW DFT code. Each is under its method's name: the screened hybrid HSE06; DD-r²SCAN, which is r²SCAN with a share of 1/ε∞ = 0.232 of unscreened exact exchange; the middle-range hybrid HISS; or plain r²SCAN, whose gap is too narrow. The cell has 160 sites, on r²SCAN's lattice, with one mean-value k-point and smooth cutoffs centred on 510 eV (HSE06 and HISS) and 540 eV (DD-r²SCAN and r²SCAN). Each charge's start came from a search of many sites, shapes and spins in r²SCAN and HSE06. HSE06 relaxed those starts. To find two states that a downhill path joins, one charge's structure is then given the other charge and relaxed. Each method relaxed both states at those spins, and followed each along the line through the minima, with closed shells kept unpolarised. Lower electronic states were searched for at both minima's structures, and not at the other points. The points take a looser SCF tolerance than the default, which moved a test's energy by under 0.2 meV. Where the carrier leaves its orbital on the defect, the difference of the two curves is extended as a straight line. Levels have Kumagai and Oba's correction (Phys. Rev. B 89, 195205), and count from that method's own band edges. The ions beyond the cell are added, as a second vibration that a point charge displaces, to the relaxation energies, Huang–Rhys factors, light, barriers and cross-sections. Cross-sections follow Alkauskas, Yan and Van de Walle (Phys. Rev. B 90, 075202), on each method's anharmonic curves. All take HSE06's electron–phonon coupling with the bands within 26 meV of the edge, uncorrected for the cell's charge, and a point charge's Sommerfeld factor at HSE06's harmonic mean mass. That analysis is by our own code. There is no spin–orbit coupling, dispersion term, vibrational entropy or narrowing of the gap by vibrations.", "lab_check": {"result": "This kind missed most of the marks that were set before it was compared with measurements. Only its levels passed. The figures are HSE06's, mostly for Si, Ge and GaN, and no gate oxide or silicon nitride was checked.", "levels": "Passed in HSE06 and DD-r²SCAN, and missed in the other two. 55 of 57 were found, and missed by 0.13 eV on average (10% of the gap), and by up to 0.67. DD-r²SCAN's missed by 0.13, HISS's by 0.18 and r²SCAN's by 0.28. Differences within a host missed by 0.14 eV, which is 90% of their mean size, though those over 0.2 eV had the right sign in 93% of pairs. The only three in oxides (Ga₂O₃ and ZnO) were all about 0.4 eV too shallow (34 to 71% of their depth). HSE06's gaps of GaN and AlN are 8% too narrow, and the other hybrids' 5 to 16% too wide. Oxides' gaps may be further off.", "relaxation_energies": "Missed. 20 were too large by 0.17 eV on average (53% of the measured mean), as an offset and not a factor, and the other hybrids' were larger still. In GaN about 0.07 eV of that comes from how the measured ones are defined. Changes within a host were good to 28%, and those over 0.1 eV had the right sign in 96% of pairs. Ten phonon energies were 37% too low, largely as they leave out the ions beyond the cell.", "light": "Missed. All 16 energies were too low, by 0.45 eV on average (17%; DD-r²SCAN's missed by 12% and HISS's by 11%) and by up to 1.3 in ZnO, though changes over 0.2 eV within a host all had the right sign. Ten widths in GaN were within 11% on average, but their order was unreliable.", "cross_sections": "Missed badly. 30 of 44 got a value. The 16 that release under three times their relaxation energy were off by a median factor of 10, and by up to 10⁵. The other 14 were off by a median factor of about 6,000, and by up to 10¹⁰ or more, nearly all too low, as were all 7 at attractive centres.", "barriers": "Missed. The cross-sections' own had a value for only 11, which missed by 0.02 eV on average, or as much as their size. Of the 16 classical barriers on the curves, 8 were under 0.1 eV, and the rest were 0.12 to 2.3 eV. So a high barrier or a small cross-section here doesn't show that the real capture is slow."}, "known_error": "A random sample, of 69 levels of 25 defects, was repeated in HSE06 in a cell about twice as large, at one k-point. In gaps over 2 eV the levels moved by 0.3% of the gap on average, the relaxation energies by 1.5% of their mean and the barriers by 5% of theirs. In narrower gaps those were 1.3%, 7% and 27%, the last mostly in a few cases. Cross-sections typically moved under twofold, but at worst by over 10⁵ (in Ge). By the later, fuller set of those repeats, about one in nine distances between the minima, and one in seven Huang–Rhys factors, moved by 10% or more. Searching 26 crossings in all coordinates changed their barriers by about 20% of their mean, and lowered 5 by over 0.1 eV. In a small cell, VASP's HSE06 repeated 172 sums of the two relaxation energies to 0.3% of their mean in the wider gaps, and to 0.5% in the narrower. In one more it ended in another electronic state, and was 55% higher. A barrier that rests on an extended curve is rough. Searching 47 defects again, with three times the random moves, found a state that was over 0.1 eV lower at 5 of their 154 stable charges (3%), all in oxides.", "definitions": "Q is the mass-weighted distance along the straight line from the higher charge's minimum (x = 0) to the lower's (x = 1). A charge's relaxation energy is its energy at the other's structure above its own minimum. Its phonon energy is from the cell's curvature along Q about that minimum, and its Huang–Rhys factor counts the phonons in its relaxation. A barrier on the curves is the least classical energy at which the two states meet, with the carrier at its band's edge. Tunnelling or a crossing off the line can make a real activation energy far lower, and a repulsive centre's field adds to it. Marcus's is (released − λ)²/4λ, for the mean relaxation energy λ, where the two are within twofold. A capture is inverted if it releases more than the final charge's relaxation energy. Light's energies are vertical ones, between the level and that band's edge. They're given where they lie in the gap and both charges keep the carrier on the defect, and don't show that it glows. A width is at half height, for a Gaussian. It takes one vibration along the line for all those in the cell, and so is narrower than they would give wherever soft and stiff ones both take part. A cross-section is for direct capture by many phonons alone, into one final structure, and is the coefficient over √(3kT/m), with the density-of-states mass. It leaves out capture through excited or hydrogen-like states, other vibrations, Auger capture and light, so a real one can be far larger. The carrier is taken to be in its band, though many oxides trap holes by themselves. A host's atom between the sites, with an empty site beside it, has sometimes just swung aside by about 1 Å, with its bonds whole. A small v is a vacancy.", "notes_with_values_in_HSE06_unless_they_name_another_method": ["In this host HSE06 traps a hole with no defect, about 0.12 eV from its band's edge. So a defect binds one only by as much as its level is deeper than that.", "Some of these results are doubtful; see the notes after them."], "band_gap_eV": {"HSE06": 2.6, "DD-r²SCAN": 3.52, "HISS": 3.55, "r²SCAN": 1.67}, "level_above_valence_band_eV": {"HSE06": 1.9, "DD-r²SCAN": 2.2, "HISS": 1.96, "r²SCAN": 1.81}, "distance_between_the_minima_u½Å": {"HSE06": 2.57, "DD-r²SCAN": 2.59, "HISS": 2.68, "r²SCAN": 2.46}, "longest_move_of_an_atom_Å": {"HSE06": 0.3, "DD-r²SCAN": 0.3, "HISS": 0.32, "r²SCAN": 0.28}, "part_of_each_relaxation_energy_from_ions_beyond_the_cell_eV": 0.22, "states": [{"charge": 1, "net_spin_μB": 3, "structure_in_HSE06": "One Mn lies on a 6-fold site of In, with 6 O at 1.95 Å.", "relaxation_energy_eV": {"HSE06": 1.22, "DD-r²SCAN": 1.25, "HISS": 1.33, "r²SCAN": 1.12}, "phonon_energy_meV": {"HSE06": 41, "DD-r²SCAN": 42, "HISS": 42, "r²SCAN": 41}, "Huang_Rhys_factor": {"HSE06": 27.0, "DD-r²SCAN": 28.0, "HISS": 29.0, "r²SCAN": 25.0}}, {"charge": 0, "net_spin_μB": 4, "structure_in_HSE06": "One Mn lies on a 6-fold site of In, with 6 O at 1.99 to 2.24 Å.", "relaxation_is_a_rough_one_from_an_extended_curve_in": "r²SCAN", "relaxation_energy_eV": {"HSE06": 1.34, "DD-r²SCAN": 1.39, "HISS": 1.49, "r²SCAN": 1.01}, "phonon_energy_meV": {"HSE06": 34, "DD-r²SCAN": 35, "HISS": 35, "r²SCAN": 33}, "Huang_Rhys_factor": {"HSE06": 36.0, "DD-r²SCAN": 37.0, "HISS": 40.0, "r²SCAN": 27.0}}], "electron_capture": {"reaction": "Mn_In(+1) + e⁻ → Mn_In(0)", "centre": "attractive", "energy_released_eV": {"HSE06": 0.7, "DD-r²SCAN": 1.32, "HISS": 1.59, "r²SCAN": -0.14}, "barrier_rests_on_an_extended_curve_in": "HISS", "barrier_on_the_curves_eV": {"HSE06": 0.08, "DD-r²SCAN": 0.0, "HISS": 0.0}, "Marcus's_barrier_eV": {"HSE06": 0.07, "DD-r²SCAN": 0.0, "HISS": 0.01, "r²SCAN": 0.34}, "emitted_light_eV": {"HISS": 0.09}, "absorbed_light_that_frees_the_carrier_eV": {"HSE06": 1.92, "DD-r²SCAN": 2.57, "HISS": 2.91, "r²SCAN": 0.98}, "doubts_on_the_cross_section": "With the coupling at Mn_In(+1) instead, HSE06 gives 3.4e-19 cm². An attractive centre often captures much faster through its hydrogen-like states.", "direct_multiphonon_cross_section_at_300_K_cm²": {"HSE06": 2.5e-16, "DD-r²SCAN": 4.6e-15, "HISS": 4.9e-15, "r²SCAN": 2.1e-21}, "its_range_among_the_hybrids_in_decades": 1.3, "in_HSE06": {"coupling_eV_per_u½Å": 0.0095, "coupling_taken_at": "Mn_In(0)", "Sommerfeld_factor_at_300_K": 7.3, "coefficient_at_300_K_cm³_per_s": 6.4e-09, "cross_section_cm²": {"150 K": 2.1e-16, "450 K": 2.9e-16}, "its_activation_energy_near_300_K_eV": 0.01}}, "hole_capture": {"reaction": "Mn_In(0) + h⁺ → Mn_In(+1)", "centre": "neutral", "energy_released_eV": {"HSE06": 1.9, "DD-r²SCAN": 2.2, "HISS": 1.96, "r²SCAN": 1.81}, "barrier_rests_on_an_extended_curve_in": "DD-r²SCAN", "Marcus's_barrier_eV": {"HSE06": 0.08, "DD-r²SCAN": 0.15, "HISS": 0.05, "r²SCAN": 0.13}, "emitted_light_eV": {"HSE06": 0.69, "DD-r²SCAN": 0.95, "HISS": 0.63, "r²SCAN": 0.69}, "its_width_at_0_K_eV": {"HSE06": 0.49, "DD-r²SCAN": 0.49, "HISS": 0.5, "r²SCAN": 0.48}, "absorbed_light_that_frees_the_carrier_eV": {"HISS": 3.46}, "doubts_on_the_cross_section": "The coupling is that of one of several orbitals of nearly the same energy, so the carrier's own may differ.", "direct_multiphonon_cross_section_at_300_K_cm²": {"HSE06": 4e-17, "DD-r²SCAN": 1.8e-18, "HISS": 7.3e-17, "r²SCAN": 3.4e-17}, "its_range_among_the_hybrids_in_decades": 1.6, "in_HSE06": {"coupling_eV_per_u½Å": 0.0048, "coupling_taken_at": "Mn_In(+1)", "Sommerfeld_factor_at_300_K": 1.0, "coefficient_at_300_K_cm³_per_s": 2.1e-10, "cross_section_cm²": {"150 K": 2.2e-17, "450 K": 6.7e-17}, "its_activation_energy_near_300_K_eV": 0.03}}, "agreement_between_methods": {"the_level_lies": {"in the gap's upper half": "HSE06, DD-r²SCAN and HISS", "outside the gap": "r²SCAN"}, "the_lower_barrier_on_the_curves_is": {"the electron's": "HSE06, DD-r²SCAN and HISS", "the hole's": "r²SCAN"}, "the_electron's_capture_is": {"not inverted": "HSE06, DD-r²SCAN and r²SCAN", "inverted": "HISS"}, "the_hole's_capture_is": {"inverted": "HSE06, DD-r²SCAN, HISS and r²SCAN"}, "range_of_λ_among_the_hybrids_as_percent_of_its_mean": 10}, "atoms_in_HSE06": {"orbital_that_takes_the_carrier": "By Löwdin's projections at x = 0.5 and one k-point, which can make like atoms differ, it has 43% on Mn1 (mostly d), 16% on O3 (mostly p) and 16% on O4 (mostly p), and 1% on the half of the atoms that is furthest from the defect.", "bonds_and_near_distances_that_change_most_Å_from_+1_to_0": ["O4–Mn1 1.954 → 2.245", "O3–Mn1 1.954 → 2.245", "In2–O3 2.282 → 2.157", "In1–O4 2.282 → 2.157", "In4–O4 2.209 → 2.100", "In3–O3 2.209 → 2.100"], "columns": "atom | place at x = 0, in Å from the defect's middle | move to x = 1, in Å | moments at x = 0 and 1, in μB | Bader charges likewise", "nearest_atoms": ["Mn1 | 0.00 0.00 0.00 | 0.00 0.00 0.00 | 3.02 3.77 | 2.06 1.88", "O1 | -1.25 0.80 -1.27 | 0.01 0.05 -0.04 | -0.01 0.00 | -1.24 -1.29", "O2 | 0.80 -1.27 -1.25 | 0.04 -0.01 -0.02 | -0.01 0.01 | -1.24 -1.29", "O3 | -1.27 -1.25 0.80 | -0.19 -0.14 0.19 | -0.01 0.06 | -1.24 -1.32", "O4 | 1.27 1.25 -0.80 | 0.19 0.14 -0.19 | -0.01 0.06 | -1.24 -1.32", "O5 | 1.25 -0.80 1.27 | -0.01 -0.05 0.04 | -0.01 0.00 | -1.24 -1.29", "O6 | -0.80 1.27 1.25 | -0.04 0.01 0.02 | -0.01 0.01 | -1.24 -1.29", "In1 | 2.15 0.03 -2.51 | 0.02 0.02 -0.01 | 0.01 0.01 | 1.97 1.97", "In2 | -2.15 -0.03 2.51 | -0.02 -0.02 0.01 | 0.01 0.01 | 1.97 1.97", "In3 | -2.52 -2.87 -0.03 | -0.03 -0.02 0.04 | 0.00 0.01 | 1.97 1.97", "In4 | 2.52 2.87 0.03 | 0.03 0.02 -0.04 | 0.00 0.01 | 1.97 1.97", "O7 | 1.34 4.05 -1.41 | 0.00 0.10 -0.01 | 0.00 0.00 | -1.31 -1.32"]}, "curves_in_HSE06": {"columns": "x | Q in u½Å | the cell's energy in eV above its own minimum, of Mn_In(+1) | of Mn_In(0). Brackets mark a point that the curve leaves out, as one charge's electrons are changing their state there or before it, and a dash one that wasn't obtained.", "points": ["-1.13 | -2.90 | 2.653 | –", "-0.88 | -2.26 | 1.444 | –", "-0.62 | -1.59 | 0.638 | –", "-0.34 | -0.88 | 0.177 | (1.342)", "0.00 | 0.00 | 0.000 | 1.115", "0.25 | 0.64 | 0.078 | 0.601", "0.50 | 1.29 | 0.288 | 0.254", "0.75 | 1.93 | 0.602 | 0.061", "1.00 | 2.57 | 0.997 | 0.000", "1.38 | 3.54 | 1.694 | 0.123", "1.84 | 4.73 | (2.512) | 0.571", "2.35 | 6.05 | – | 1.367", "2.93 | 7.54 | – | 2.561"]}, "host_crystal": {"primitive_cell_Å": ["5.0785 5.0785 5.0785", "5.0785 -5.0785 -5.0785", "-5.0785 5.0785 -5.0785"], "supercell_matrix": [[-1, 1, 0], [-1, -1, -2], [-1, -2, -1]], "nearest_image_Å": 14.4, "means_over_directions_in_r²SCAN": {"optical_permittivity": 4.31, "static_permittivity": 10.5, "mean_longitudinal_optical_phonon_meV": 70}, "masses_of_one_band_and_valley_in_HSE06": {"electron": {"density_of_states": 0.22, "harmonic_mean": 0.22}, "hole": {"density_of_states": 5.0, "harmonic_mean": 4.4}}}, "notes_on_the_results": {"notes_with_values_in_HSE06_unless_they_name_another_method": ["This Mn_In(0) lies 0.07 eV above the lowest that was found at that charge, which lies on site 2 of In's 2 kinds (6 O at a mean 2.19 Å in the crystal). The level between the two charges' lowest states, which needs a change of site, is at 1.84 eV from the valence band's edge.", "In HISS the carrier changes its orbital on the defect between the minima. The curves keep to one orbital, so barriers beyond that change are less sure.", "In r²SCAN the level lies outside the gap, so one of the two charges would give up its carrier to a band."]}, "run_times": ["HSE06 relaxation and search for lower electronic states in our DFT code, 4 runs (160 atoms): 27 to 54 s each on one H100.", "HSE06 in our DFT code: both charges' relaxations, the points of both curves, and the searches for lower electronic states (160 atoms): 276 s on one H100.", "HSE06 relaxation of the perfect supercell, and band edges in the primitive cell, in our DFT code (160 atoms): 18 s on one H200.", "HSE06 electron–phonon couplings with the band edges in our DFT code (160 atoms): 302 s on one H100.", "DD-r²SCAN in our DFT code: both charges' relaxations, the points of both curves, and the searches for lower electronic states (160 atoms): 382 s on one H100.", "DD-r²SCAN relaxation of the perfect supercell, and band edges in the primitive cell, in our DFT code (160 atoms): 17 s on one H100.", "HISS in our DFT code: both charges' relaxations, the points of both curves, and the searches for lower electronic states (160 atoms): 318 s on one H100.", "HISS relaxation of the perfect supercell, and band edges in the primitive cell, in our DFT code (160 atoms): 38 s on one H200.", "r²SCAN in our DFT code: both charges' relaxations, the points of both curves, and the searches for lower electronic states (160 atoms): 1,170 s on 32 vCPUs (AMD EPYC 9755).", "r²SCAN relaxation of the perfect supercell, and band edges in the primitive cell, in our DFT code (160 atoms): 28 s on 32 vCPUs (AMD EPYC)."]}